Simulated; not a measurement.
{"formula": "MgZnGe", "space_group": "P4/nmm", "property": "plasma frequency and Fermi velocity", "method": {"name": "r²SCAN", "program": "The DFT code and BoltzTraP2 26.3.1", "known_error": "In our tests on 28 metals, its plasma frequencies missed the measured ones by 13% in the median and were mostly too high, most of all in the magnets Fe and FeSn, at 1.7 and 2.6 times the measured."}, "notes": ["BoltzTraP2 interpolated the bands from 180 irreducible k-points. The sums over the Fermi surface are at 300 K, without spin–orbit coupling. The plasma frequency is Drude's, unscreened. All electrons are taken to have one mean free path λ, which isn't calculated. Correlations that make electrons heavier are left out."], "structure": {"origin_choice": 2, "cell": {"a": 4.037, "c": 6.603}, "sites": [["Mg", "2c", 0.25, 0.25, 0.3411], ["Zn", "2a", 0.75, 0.25, 0], ["Ge", "2c", 0.25, 0.25, 0.7498]], "relaxed_in": "r²SCAN", "starting_structure": "a calculated one from the Alexandria database"}, "values": {"plasma_frequency_eV": 4.23, "rms_fermi_velocity_1e5_m_per_s": 7.44, "resistivity_times_mean_free_path_1e-16_ohm_m2": 21.7, "lowest_plasma_frequency_eV": 3.2, "highest_plasma_frequency_eV": 4.66, "resistivity_times_mean_free_path_along_best_axis_1e-16_ohm_m2": 18.6, "resistivity_times_mean_free_path_along_worst_axis_1e-16_ohm_m2": 32.8}, "ground_state": {"method": "r²SCAN", "program": "dft", "energy_above_hull_meV_per_atom": 61, "magnetic_order": "none"}, "notes_on_the_results": {"notes": ["The plasma frequency is 4.66 eV in the ab plane and 3.20 along c, with a root mean square of 4.23. On their own k-mesh, these sums have 0.22 states per eV and atom at the Fermi level.", "The resistivity times λ is 18.6 × 10⁻¹⁶ Ω m² in the ab plane and 32.8 along c, with a harmonic mean of 21.7.", "The remaining notes are on the crystal's structure and ground state.", "Another structure of this formula, one from Alexandria in space group Pnma, lies 25 meV per atom below the crystal."]}, "run_times": {"this_property": ["r²SCAN single point with band energies, 3 runs (6 atoms, 392 k-points): from 11 s (bands at 75 k-points) to 16 s (bands at 320 k-points) on 4 vCPUs (Intel Xeon), summing to 39 s.", "BoltzTraP2, band interpolation and Boltzmann transport, 2 runs (6 atoms, 7 bands): 11 s (180 irreducible k-points) and 15 s (75 irreducible k-points) on 4 vCPUs (Intel Xeon).", "Together these used 4.3 vCPU-minutes."]}}